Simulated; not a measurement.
{"formula": "K2Cr2AsSe6", "space_group": "C2/m", "property": "effective masses", "method": {"name": "r²SCAN+rVV10 without spin–orbit coupling or phonons, as the bare bands' conductivity masses, averaged over each edge's carriers at 300 K", "program": "The DFT code and BoltzTraP2 26.3.1", "known_error": "We have no test on magnets, whose masses depend strongly on the functional."}, "notes": ["A carrier's mass is the harmonic mean over directions.", "The distance to the next band is the least at one k-point, among the states within 0.1 eV of the edge.", "A density-of-states mass is that of one band with both spins which would hold as many carriers.", "The moments are held in their order, which a real crystal may have lost at 300 K. Another order, even of nearly the same energy, can halve or double a heavy mass.", "Coordinates of k are in the reciprocal axes of the conventional cell.", "The remaining notes are on the crystal's structure and ground state.", "Without a U, the gap in r²SCAN+rVV10 of a compound with moments on an open d shell can be several times too narrow.", "r²SCAN+rVV10 can choose the wrong magnetic order, or give one to a crystal that really has none."], "caution": "Some of these results are doubtful; see the notes after them.", "values": {"electron_mass_mₑ": 2.8, "electron_masses_by_direction_mₑ": {"at 6° from the normal to the bc plane": 2.2, "along b": 2.5, "at 6° from c": 4.9}, "electron_density_of_states_mass_mₑ": 2.6, "effective_density_of_conduction_states_at_300_K_per_cm3": 1e+20, "conduction_bottom_at": "near k = (0.62, 0, −0.62)", "distance_to_the_next_conduction_band_of_its_spin_eV": 1.01, "distance_to_the_conduction_bottom_of_the_other_spin_eV": 1.75, "hole_mass_mₑ": 0.99, "hole_masses_by_direction_mₑ": {"along b": 0.65, "along a": 0.72, "normal to the ab plane": 8.9}, "hole_density_of_states_mass_mₑ": 2.4, "effective_density_of_valence_states_at_300_K_per_cm3": 9.4e+19, "valence_top_at": "near k = (0, 0.34, 0)", "distance_to_the_next_valence_band_of_its_spin_eV": 0.4, "distance_to_the_valence_top_of_the_other_spin_eV": 0.25}, "structure": {"cell": {"a": 6.457, "b": 11.226, "c": 7.914, "beta": 105.44}, "sites": [["K", "4g", 0, 0.1645, 0], ["Cr", "4h", 0, 0.3326, 0.5], ["As", "2c", 0, 0, 0.5], ["Se", "4i", 0.2851, 0, 0.3181], ["Se", "8j", 0.2309, 0.1703, 0.6811]], "relaxed_in": "r²SCAN+rVV10", "starting_structure": "a calculated one from the Alexandria database"}, "ground_state": {"method": "r²SCAN+rVV10", "program": "dft", "energy_above_hull_meV_per_atom": 13, "magnetic_order": "ferromagnetic", "kind_of_order_is_decided_in_this_method": false}, "notes_on_the_results": {"notes": ["The real crystal may be a metal, without these band edges.", "The remaining notes are on the crystal's structure and ground state.", "The magnetic order is undecided, since the lowest states are too close to rank with confidence."]}, "run_times": {"this_property": ["r²SCAN+rVV10 single point with band energies, 6 runs (11 atoms, 160 k-points, spin-polarised): from 19 s (bands at 2 k-points) to 68 s (bands at 284 k-points) on 16 vCPUs (Intel Xeon), summing to 4.7 min.", "BoltzTraP2, band interpolation and Boltzmann transport (11 atoms, 6 bands, 568 irreducible k-points): 8 s on 4 vCPUs (AMD EPYC).", "Together these used 76 vCPU-minutes."]}}